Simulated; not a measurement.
{"material": "amorphous Fe₇₁Co₁₈Nb₁₁", "nominal_atomic_percent": {"Co": 18.0, "Fe": 71.0, "Nb": 11.0}, "how_its_cells_were_made": "The learned potential PET-OMat-S 1.0 cooled 4 melts of about 100 atoms (starting temperature 1600 to 1900 K) at 13 to 130 K/ps, with its pressure corrected to DFT's, to 45% of their starting temperature, and then to 300 K in a few ps. VASP, in r²SCAN at one k-point, with collinear spin from a ferromagnetic start, then relaxed each glass's atoms and volume at 0 K. So fast a quench leaves more disorder than a real glass has, and the composition may really crystallise or unmix.", "cell": "Number 1 of 4. One cell's values scatter about the glass's.", "atoms_in_the_cell": {"Co": 17, "Fe": 69, "Nb": 11}, "structure": {"method": "A learned potential's quench, relaxed in r²SCAN by VASP.", "cubic_cell_side_angstrom": 10.675, "positions_angstrom": {"Co": [[6.37, 0.87, 3.82], [7.58, 9.65, 3.04], [7.77, 8.14, 10.1], [5.68, 7.13, 7.28], [0.06, 7.06, 1.98], [8.45, 9.44, 5.15], [3.81, 1.29, 3.0], [5.91, 2.57, 2.05], [0.53, 0.03, 8.2], [3.98, 2.32, 0.56], [9.32, 7.17, 8.61], [7.18, 2.88, 5.98], [8.14, 1.51, 10.66], [9.07, 10.22, 9.22], [5.13, 9.43, 3.24], [3.68, 3.18, 8.93], [4.63, 6.43, 0.86]], "Fe": [[6.0, 4.08, 7.91], [1.43, 8.96, 1.55], [6.1, 4.95, 2.79], [0.02, 0.38, 0.44], [9.96, 9.58, 2.58], [7.02, 6.24, 8.99], [10.2, 4.88, 8.45], [7.25, 7.24, 3.52], [1.19, 8.0, 4.12], [3.9, 3.95, 2.27], [6.0, 2.26, 9.88], [1.92, 1.57, 9.84], [6.28, 8.45, 1.23], [0.72, 3.74, 10.16], [0.5, 1.77, 5.78], [5.45, 4.3, 0.16], [6.5, 10.47, 9.57], [1.79, 2.57, 1.45], [0.74, 6.29, 10.46], [8.95, 1.11, 4.57], [9.99, 8.8, 6.93], [7.66, 3.75, 1.08], [5.17, 8.26, 9.63], [7.62, 1.53, 8.21], [0.35, 5.62, 4.01], [10.48, 6.53, 6.36], [2.91, 3.21, 6.41], [0.15, 10.07, 5.02], [4.57, 5.75, 9.16], [8.11, 7.25, 6.18], [8.4, 1.27, 2.29], [9.25, 0.46, 6.89], [9.28, 2.95, 6.87], [8.34, 10.01, 0.75], [2.85, 7.17, 10.19], [1.0, 7.66, 8.31], [9.92, 1.95, 9.16], [4.21, 0.5, 9.65], [10.03, 3.24, 3.76], [7.58, 3.23, 3.66], [4.52, 10.52, 5.28], [2.78, 9.68, 3.56], [2.65, 0.88, 7.52], [3.84, 8.76, 1.21], [10.33, 8.53, 10.48], [2.75, 0.29, 1.15], [9.52, 7.58, 4.12], [4.19, 5.22, 6.79], [8.91, 5.38, 2.55], [2.63, 1.14, 5.05], [0.42, 4.27, 6.08], [6.83, 0.41, 6.03], [3.41, 7.5, 7.76], [1.08, 2.79, 7.91], [4.63, 9.63, 7.55], [2.11, 6.19, 5.71], [6.14, 8.67, 5.28], [9.19, 5.68, 0.03], [3.82, 5.15, 4.41], [8.12, 3.78, 9.39], [0.72, 4.7, 1.77], [8.22, 5.09, 7.19], [4.95, 7.1, 3.1], [6.95, 6.17, 0.88], [9.9, 2.85, 1.15], [3.98, 7.69, 5.29], [2.86, 4.68, 0.14], [8.64, 7.76, 1.63], [8.78, 5.11, 4.9]], "Nb": [[4.93, 2.92, 4.65], [5.71, 0.29, 1.23], [2.08, 9.23, 6.38], [5.1, 1.6, 7.43], [2.32, 9.53, 9.59], [0.78, 0.94, 3.04], [7.34, 9.1, 7.71], [2.54, 6.46, 2.45], [1.96, 3.53, 3.99], [2.05, 5.26, 8.21], [6.19, 5.63, 5.32]]}}, "density": {"method": "The volume that VASP's r²SCAN gave after the learned potential's quench.", "known_error": "Against 31 measured amorphous metals it was 3% high on average, and its root-mean-square error in a change was 9%.", "g_per_cm3": 8.02}}